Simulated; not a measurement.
{"formula": "C5H4O2", "space_group": "Pna2_1", "property": "spin–orbit splittings at the band edges", "method": {"name": "r²SCAN with spin–orbit coupling", "program": "dft", "known_error": "In our tests on 11 semiconductors with no atom heavier than tellurium, r²SCAN's split-off energies were typically 5% under the measured ones (in Carrier and Wei, arXiv:cond-mat/0403409), while its gaps are usually too narrow, and its spin splittings have had only one test against measurement (Sakano et al., arXiv:1205.3005)."}, "notes": ["The bands, and so the gap, were made self-consistent with spin–orbit coupling, with no atom moved.", "Coordinates of k are in the reciprocal axes of the conventional cell.", "The remaining notes are on the crystal's structure and ground state.", "In a crystal of molecules, the gap in r²SCAN+rVV10 was typically 35 to 45% narrower than by G₀W₀ in our tests."], "caution": "The crystal's structure or ground state is in some doubt; see the notes after the results.", "values": {"r²SCAN_gap_without_the_coupling_eV": 3.2, "r²SCAN_gap_with_the_coupling_eV": 3.2, "valence_top_at": "near k = (0, 0.38, 0)", "conduction_bottom_at": "near k = (0, 0, 0.17)", "valence_spin_splitting_meV": 0, "conduction_spin_splitting_meV": 0, "conduction_spin_splitting_coefficient_α_eV_Å": "under 0.05"}, "structure": {"cell": {"a": 19.079, "b": 3.751, "c": 5.834}, "sites": [["C", "4a", 0.0631, 0.1691, 0], ["C", "4a", 0.0838, 0.3462, 0.1918], ["C", "4a", 0.1125, 0.0772, 0.8255], ["C", "4a", 0.1548, 0.4475, 0.2215], ["C", "4a", 0.2004, 0.3724, 0.0516], ["H", "4a", 0.0093, 0.0858, 0.9764], ["H", "4a", 0.0461, 0.4109, 0.3244], ["H", "4a", 0.1714, 0.5867, 0.374], ["H", "4a", 0.2554, 0.4426, 0.0508], ["O", "4a", 0.1026, 0.9033, 0.6523], ["O", "4a", 0.181, 0.1998, 0.8595]], "relaxed_in": "r²SCAN+rVV10", "starting_structure": "a measured one from the Crystallography Open Database"}, "ground_state": {"method": "r²SCAN+rVV10", "program": "dft", "energy_above_hull_meV_per_atom": 294, "magnetic_order": "none"}, "notes_on_the_results": {"notes": ["Without the coupling, neither edge is a threefold level that lies clear of the other bands, so no split-off energy is given.", "Spins at the valence edge: the band's two branches lie within 1 meV of each other. The edge is a valley away from the k-points at which time reversal makes them meet, so it has no linear coefficient.", "Spins at the conduction edge: the band's two branches lie within 1 meV of each other. Near Γ they have no splitting that is linear in k, or one with a coefficient under 0.05 eV Å.", "The remaining notes are on the crystal's structure and ground state.", "Its volume ends 5% smaller than in the measured structure from which it began. The calculation leaves out thermal and zero-point expansion.", "Another structure of this formula, one from the Materials Project in space group P-1, whose strongest bonds, judged by their lengths, form chains, lies 71 meV per atom below the crystal."]}, "run_times": {"this_property": ["r²SCAN single point (44 atoms, 20 k-points): 12 s on 4 vCPUs (AMD EPYC).", "r²SCAN single point (44 atoms, 120 k-points): 12 s on 16 vCPUs (AMD EPYC).", "r²SCAN single point with band energies, 2 runs (44 atoms, 20 k-points): 8 s (bands at 20 k-points) and 18 s (bands at 51 k-points) on 16 vCPUs (AMD EPYC).", "r²SCAN+SOC single point with band energies (44 atoms, 20 k-points, with a search for the band edges over many further k-points): 95 s on 16 vCPUs (AMD EPYC).", "Together these used 36 vCPU-minutes."]}}